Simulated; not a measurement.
{"formula": "CoI2", "space_group": "P-3m1", "property": "relaxed structure and ground state", "method": {"name": "RPBE", "program": "dft", "in_general": "The crystal is relaxed with density functional theory in a plane-wave PAW code, using RPBE, a GGA functional, with spin. DFT starts from a learned potential's guess (PET-MAD or PET-OMat) where that lies near the starting structure, and from the starting structure too where the guess goes far. A few collinear magnetic orders are tried wherever a moment survives, and the relaxation keeps the starting symmetry unless such an order lowers it. All this is at 0 K, for perfectly ordered crystals, without zero-point energy, spin–orbit coupling, a Hubbard U or long-range dispersion forces.", "caveats": ["Spin–orbit coupling, which is left out, may narrow or close this gap. In our tests on 207 iodides, pooled over methods from PBE and r²SCAN to hybrids and G₀W₀, it took 0.2 eV off the gap in the median, and up to 0.5."]}, "caution": "Some of these results are doubtful; see the notes after them.", "structure": {"cell": {"a": 4.12, "c": 8.473}, "sites": [["Co", "1a", 0, 0, 0], ["I", "2d", "1/3", "2/3", 0.1806]], "relaxed_in": "RPBE", "starting_structure": "a calculated one from the Materials Project", "before_relaxation": {"space_group": "P-3m1", "cell": {"a": 3.892, "c": 6.634}, "sites": [["Co", "1a", 0, 0, 0], ["I", "2d", "1/3", "2/3", 0.2228]]}}, "values": {"volume_Å3_per_atom": 41.53, "density_g_per_cm3": 4.17, "formation_energy_eV_per_atom": -0.025, "band_gap_eV": 0.4, "least_direct_gap_eV": 0.45, "magnetic_order": "antiferromagnetic", "net_spin_moment_μB_per_formula_unit": 0.0, "largest_atomic_spin_moment_μB": 2.39}, "measured": ["Measured at an unlisted temperature: a = 3.960 Å and c = 6.650 Å (Wyckoff, Crystal Structures, volume 1, 1963; COD 9009100). The relaxed volume is 37.9% larger. Only the cell is compared, since that entry's coordinates are uncertain."], "notes_on_the_results": {"notes": ["Relaxed CoI₂: space group P-3m1, 3 atoms in the primitive cell, 41.53 Å³ per atom, 4.17 g/cm³", "Neighbours: Co has 6 I at 2.83 Å [CoI₆ octahedron, angles 87 to 93°]. I has 3 Co at 2.83 Å.", "The strongest bonds, judged by their lengths, form layers, and the shortest contact between those is I–I at 5.91 Å.", "DFT ends in this structure from a learned potential's guess, which lay near the starting structure.", "Formation energy: −0.025 eV per atom, from ferromagnetic hcp Co (space group P6_3/mmc) and solid I₂ (space group Cmce).", "Magnetism: antiferromagnetic, with no net moment. Spins are opposed in 2/3 of the Co–Co pairs at 4.12 Å. The moments within atomic spheres, whose radii are about 0.4 of each atom's shortest bond and so grow with it, are Co ±2.39, I ±0.05 μB.", "This is the lowest state found from 25 collinear starts. On one structure close to the final one, rougher runs with fewer k-points give the states these energies in meV per Co, by the share of Co–Co pairs that are opposed: this order (2/3 at 4.12 Å, 1/3 at 7.14 Å and all at 8.47 Å), −16.7; 2/3 at 4.12 Å, 2/3 at 7.14 Å and none at 8.47 Å, −7.9; 2/3 at 4.12 Å, 2/3 at 7.14 Å and all at 8.47 Å, −7.8; none at 4.12 Å, none at 7.14 Å and all at 8.47 Å, −0.4; parallel, 0. With each relaxed and with the full k-points, this state lies 15.9 meV per Co below parallel spins.", "The starting symmetry leaves electrons in a partly filled degenerate level, which this order's lower symmetry splits. Parallel spins weren't found with the same distortion, so the small difference between the two may hold more than a coupling of the spins, and isn't counted as one.", "This order strains the crystal by up to 0.2% and shifts atoms by up to 0.01 Å, which is averaged out in the structure above.", "Band gap (RPBE): 0.40 eV, indirect. The least direct gap is 0.45 eV. That is in the zone of the magnetic cell, which is 4 times as large as the crystal's primitive cell and folds its bands. Spin–orbit coupling, which is left out, may narrow or close this gap. In our tests on 207 iodides, pooled over methods from PBE and r²SCAN to hybrids and G₀W₀, it took 0.2 eV off the gap in the median, and up to 0.5."], "on_the_method": {"caveats": ["Its layers, chains or molecules are all but unbound in this functional, so its volume probably depends on where the relaxation stopped."]}}, "run_times": {"this_calculation": ["RPBE single point, 32 runs: from 1 s (3 atoms, 243 k-points, light settings) to 2.5 min (6 atoms, 96 k-points, spin-polarised, light settings) on 4 vCPUs, summing to 11 min.", "RPBE single point, 3 runs (6 atoms, spin-polarised, light settings): from 34 s (128 k-points) to 38 s (144 k-points) on 16 vCPUs (AMD EPYC), summing to 1.8 min.", "RPBE relaxation, 3 runs (3 atoms, spin-polarised): from 38 s (450 k-points, 7 steps) to 1.9 min (576 k-points, 18 steps) on 4 vCPUs (AMD EPYC), summing to 3.5 min.", "RPBE relaxation, 7 runs (spin-polarised): from 9 s (6 atoms, 225 k-points, 2 steps) to 3.8 min (12 atoms, 90 k-points, 16 steps) on 16 vCPUs, summing to 11 min.", "RPBE single point, with its SCF unconverged (6 atoms, 128 k-points, spin-polarised, light settings): 2.5 min on 4 vCPUs (Intel Xeon).", "RPBE single point with band energies, 3 runs (12 atoms, 90 k-points, spin-polarised): from 17 s (bands at 20 k-points) to 51 s (bands at 89 k-points) on 16 vCPUs, summing to 91 s.", "Together these used 4.9 vCPU-hours."]}}